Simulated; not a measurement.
{"molecule": "Nb(NtBu)(NEt2)3", "what": "How (tert-butylimido)tris(diethylamido)niobium (TBTDEN) ionises, takes up an electron and breaks into ions, in the gas", "formula": "C16H39N4Nb", "ligands": {"NtBu": "tert-butylimido", "NEt2": "diethylamido"}, "about": "Each species is calculated as one molecule in vacuum, in its lowest form found. Molecules are chosen to fill series, and some have never been made.", "series": ["The ions of Nb(NtBu)X3, in the gas", "The ions of Nb(NtBu)(NEt2)ₙ, in the gas", "Ions by the loss of NtBu from Nb(NtBu)X3, in the gas", "Ions by the loss of NtBu from Nb(NtBu)(NEt2)ₙ, in the gas", "Ions by the loss of X from Nb(NtBu)X3, in the gas", "Ions by the loss of NEt2 from Nb(NtBu)(NEt2)ₙ, in the gas"], "method": {"program": "PySCF 2.15.1, with density fitting. Our own code converges most of its orbitals, by direct minimisation, moves the atoms, and does some of its sums in a faster order.", "structures": "Relaxed in ωB97X-D3(BJ) and def2-TZVP (def2-SVP on C and H past 12 atoms), with core potentials beyond Kr, and with diffuse s and p functions for an anion. Differences of its forces gave the harmonic vibrations. Hirshfeld's charges and spins rest on spherical, spin-restricted Hartree–Fock atoms in their ground configurations, with fractional fillings.", "search": "A neutral's shapes, conformers and spins were searched with the learned potential OrbMol-v2, and then with DFT. Each ion was relaxed in its likely spins, first in def2-SVP, from the neutral's structure, from forms that the potential proposed and, with up to 8 atoms, from stretched and bent ones. It's the lowest form that any start reached, even if its bonds changed. Other isomers weren't searched for, and may lie lower.", "energies": "Differences of single points on those structures, with all electrons and scalar relativity (X2C), in x2c-TZVPPall with diffuse s, p and d functions (on H, x2c-TZVPall with a diffuse s). Each electronic state is the lowest found in ωB97X-D3(BJ), and the other methods start from it. Open shells are unrestricted, and so is a singlet where that was found to lower it. The main method is ωB97M-V, whose VV10 term is added after convergence, and B2GP-PLYP is a double hybrid. Each species has the spin that is lowest in ωB97M-V, unless all three other functionals put another lower. PBE0, and r²SCAN more so, tend to spread a hole or an extra electron too widely, which makes such ions too stable. An anion counts only if it holds its electron, in ωB97M-V and at its own structure, since the energy of one that doesn't depends on the basis.", "shared_terms": "Every method's value includes the same spin–orbit shift, from two-component X2C with Boettger's screening, in a split-valence basis, with 30% exact and 70% non-collinear Slater exchange, whose spin part is scaled where a transition metal's spin would otherwise change. In tests that scaling itself lowered a state by up to 0.14 eV (2% of an ionisation energy), and which states had it isn't recorded. The shift can also miss much of a degenerate level's lowering, which matters most in small radicals of heavy metals. Adiabatic values and thresholds are for 0 K, with the same unscaled zero-point energies. Vertical ones have none. An affinity is positive where the anion lies below the neutral.", "neutrals_whose_search_was_refined_in_PBE0-D3(BJ)_in_dft": ["Nb(NtBu)(NEt2)3", "Nb(NtBu)(NEt2)2", "NEt2"]}, "checks_against_measurements": ["On 24 measured vertical ionisation energies of transition metals' compounds (d⁰ and d¹⁰ halides and oxides, metallocenes and two carbonyls), ωB97M-V is off by a mean of 0.22 eV (2.3%), which passes the limit of 5% that was set beforehand, as do its trends. It had no case like this one, so this counts as unchecked.", "On 23 measured adiabatic ionisation energies of transition metals' compounds (small oxides, carbonyls, Cp compounds and three monofluorides), ωB97M-V is off by a mean of 0.22 eV (2.9%), which passes the limit of 5% that was set beforehand, as do its trends. It had no case like this one, so this counts as unchecked.", "On 36 measured adiabatic electron affinities of transition metals' compounds (mostly oxides and carbonyls, with only two halides), ωB97M-V is off by a mean of 0.20 eV (9.8%), which passes the limit of 12% that was set beforehand, as do its trends. It had no case like this one, so this counts as unchecked.", "On 14 measured vertical detachment energies (two thirds of them of metal halides' closed-shell anions), ωB97M-V is off by a mean of 0.13 eV (2.7%), but that is too few to judge. It gave no value for 1 more. Its mean signed error is -2.0%, and its largest is 0.22 eV. Its differences between related molecules are 17% off, and 5 of the 5 that are clearly not zero have the right sign. The other methods' mean errors are PBE0-D3(BJ) 11.1% on 14, r²SCAN-D4 15.0% on 14, B2GP-PLYP-D3(BJ) 5.4% on 14, CCSD(T) 1.2% on 14.", "On 16 measured thresholds of dissociative ionisation (of halomethanes, three hydrides and three carbonyls), ωB97M-V is off by a mean of 0.25 eV (2.1%), which passes the limit of 3% that was set beforehand, as do its trends. It had no case like this one, so this counts as unchecked.", "Vertical affinities and the other thresholds have no check of their own."], "check_of_the_search": "120 of these molecules, of up to 25 atoms, were drawn at random and calculated again from other starts, with twice the search. Of 63 main-group ones, 59 kept their ionisation energies and adiabatic affinity within 0.05 eV (about 0.5% of an ionisation energy), and in 1 a value changed by over 0.2 eV or only one search found the ion. Of 57 with a transition metal, 54 kept their ionisation energies and adiabatic affinity within 0.05 eV (about 0.5% of an ionisation energy), and in none a value changed by over 0.2 eV or only one search found the ion.", "check_in_a_second_code": "Psi4 1.11 repeated ωB97M-V's single points for 56 small molecules drawn at random, from its own first guess and with no search for the electronic state. Of 99 adiabatic ionisation energies and affinities, 88 agree within 0.02 eV (about 0.2% of an ionisation energy, or 1% of an affinity), and 9 differ by over 0.1 eV. In 8 of those Psi4's total energies are the higher, as they would be if it stopped in a higher state. The median difference is 0.3 meV. ", "doubts": ["Some of these results are doubtful; see the notes after them."], "ionisation": {"vertical_ionisation_energy": {"eV": {"ωB97M-V": 7.19, "PBE0-D3(BJ)": 6.73, "r²SCAN-D4": 6.49, "B2GP-PLYP-D3(BJ)": 7.03}, "agreement": "They agree on its sign, and span 0.70 eV (10% of ωB97M-V's).", "of_which_eV": {"spin–orbit": 0.0}}, "adiabatic_ionisation_energy": {"eV": {"ωB97M-V": 6.72, "PBE0-D3(BJ)": 6.52, "r²SCAN-D4": 6.39, "B2GP-PLYP-D3(BJ)": 6.64}, "agreement": "They agree on its sign, and span 0.33 eV (5% of ωB97M-V's).", "of_which_eV": {"zero-point": 0.04, "spin–orbit": 0.0}}, "the_ion's_relaxation_from_the_neutral's_structure_in_ωB97M-V_eV": -0.5, "the_orbital_that_is_emptied_in_ωB97M-V": {"percent_on": {"N 2p": 78, "H 1s": 10, "C 2p": 8}, "rms_radius_Å": 2.5, "without_that_electron_it_is_a": "doublet"}}, "attachment": {"adiabatic_electron_affinity": {"eV": {"ωB97M-V": 0.08, "PBE0-D3(BJ)": -0.05, "r²SCAN-D4": -0.05, "B2GP-PLYP-D3(BJ)": -0.28}, "agreement": "They disagree on its sign, and span 0.36 eV (450% of ωB97M-V's).", "of_which_eV": {"zero-point": 0.13, "spin–orbit": 0.0}}, "anion's_vertical_detachment_energy": {"eV": {"ωB97M-V": 0.83, "PBE0-D3(BJ)": 0.71, "r²SCAN-D4": 0.6, "B2GP-PLYP-D3(BJ)": 0.43}, "agreement": "They agree on its sign, and span 0.40 eV (48% of ωB97M-V's).", "of_which_eV": {"spin–orbit": 0.0}}, "the_extra_electron's_orbital_in_the_relaxed_anion_in_ωB97M-V": {"percent_on": {"Nb 4d": 76, "N 2p": 9}, "rms_radius_Å": 1.7, "without_that_electron_it_is_a": "singlet"}, "notes": ["At the neutral's structure, Nb(NtBu)(NEt2)3⁻ isn't bound in these calculations, so no vertical affinity is given."]}, "breaking": {"a_threshold_is": "The least energy that an electron has to bring, for two parts at rest in their lowest forms. An ion can appear later than that, since no barrier or rate of breaking is calculated, and attachment happens only at the molecule's resonances, which aren't calculated either. A negative threshold means that the step gives out energy. To break a bond into neutrals or an ion pair, an electron usually has to excite the molecule first, which can take several eV more than the energy given. Only the breaks that are listed were calculated, and another, such as one within a ligand or the loss of H2 or HX, may need less.", "breaks": [{"parts": [{"species": "Nb(NEt2)3", "name": "tris(diethylamido)niobium", "spins": {"Nb(NEt2)3": "triplet", "Nb(NEt2)3⁺": "doublet", "Nb(NEt2)3⁻": "quartet"}, "in_ωB97M-V_eV": {"adiabatic ionisation energy, to Nb(NEt2)3⁺ (rearranged)": 4.86, "adiabatic electron affinity": 0.32}, "notes": ["Nb(NEt2)3⁺ has 1 new Nb–C contact at a bonding distance (2.60 Å).", "In the search's def2-SVP, the lowest form with the neutral's bonds is a doublet 0.2 eV higher, which may not be a minimum."]}, {"species": "NtBu", "name": "tert-butylnitrene", "spins": {"NtBu": "triplet", "NtBu⁺": "doublet", "NtBu⁻": "doublet"}, "in_ωB97M-V_eV": {"adiabatic ionisation energy, to NtBu⁺ (rearranged)": 6.0, "adiabatic electron affinity": 0.28}, "notes": ["NtBu⁺ has 1 stretched or broken C–C bond (2.60 Å) and 1 new C–N contact at a bonding distance (1.42 Å)."]}], "thresholds": [{"bond dissociation energy at 0 K": "Nb(NtBu)(NEt2)3 → Nb(NEt2)3 + NtBu", "eV": {"ωB97M-V": 5.6, "PBE0-D3(BJ)": 5.49, "r²SCAN-D4": 5.52, "B2GP-PLYP-D3(BJ)": 6.13}, "agreement": "They agree on its sign, and span 0.64 eV (11% of ωB97M-V's).", "of_which_eV": {"zero-point": -0.16, "spin–orbit": 0.0}}, {"dissociative ionisation": "e⁻ + Nb(NtBu)(NEt2)3 → Nb(NEt2)3⁺ (rearranged) + NtBu + 2 e⁻", "eV": {"ωB97M-V": 10.46, "PBE0-D3(BJ)": 10.29, "r²SCAN-D4": 10.26, "B2GP-PLYP-D3(BJ)": 10.78}, "agreement": "They agree on its sign, and span 0.52 eV (5% of ωB97M-V's).", "of_which_eV": {"zero-point": -0.08, "spin–orbit": 0.0}, "dissociation_energy_of_Nb(NtBu)(NEt2)3⁺_into_these_in_ωB97M-V_eV": 3.74}, {"dissociative ionisation": "e⁻ + Nb(NtBu)(NEt2)3 → Nb(NEt2)3 + NtBu⁺ (rearranged) + 2 e⁻", "eV": {"ωB97M-V": 11.6, "PBE0-D3(BJ)": 11.42, "r²SCAN-D4": 11.42, "B2GP-PLYP-D3(BJ)": 12.14}, "agreement": "They agree on its sign, and span 0.72 eV (6% of ωB97M-V's).", "of_which_eV": {"zero-point": -0.16, "spin–orbit": 0.0}, "dissociation_energy_of_Nb(NtBu)(NEt2)3⁺_into_these_in_ωB97M-V_eV": 4.88}, {"dissociative attachment": "e⁻ + Nb(NtBu)(NEt2)3 → Nb(NEt2)3⁻ + NtBu", "eV": {"ωB97M-V": 5.28, "PBE0-D3(BJ)": 5.18, "r²SCAN-D4": 5.23, "B2GP-PLYP-D3(BJ)": 6.0}, "agreement": "They agree on its sign, and span 0.82 eV (16% of ωB97M-V's).", "of_which_eV": {"zero-point": -0.31, "spin–orbit": 0.0}, "dissociation_energy_of_Nb(NtBu)(NEt2)3⁻_into_these_in_ωB97M-V_eV": 5.36}, {"dissociative attachment": "e⁻ + Nb(NtBu)(NEt2)3 → Nb(NEt2)3 + NtBu⁻", "eV": {"ωB97M-V": 5.32, "PBE0-D3(BJ)": 5.29, "r²SCAN-D4": 5.23, "B2GP-PLYP-D3(BJ)": 5.89}, "agreement": "They agree on its sign, and span 0.66 eV (12% of ωB97M-V's).", "of_which_eV": {"zero-point": -0.24, "spin–orbit": 0.0}, "dissociation_energy_of_Nb(NtBu)(NEt2)3⁻_into_these_in_ωB97M-V_eV": 5.4}, {"ion pair": "e⁻ + Nb(NtBu)(NEt2)3 → Nb(NEt2)3⁺ (rearranged) + NtBu⁻ + e⁻", "eV": {"ωB97M-V": 10.18, "PBE0-D3(BJ)": 10.09, "r²SCAN-D4": 9.98, "B2GP-PLYP-D3(BJ)": 10.53}, "agreement": "They agree on its sign, and span 0.55 eV (5% of ωB97M-V's).", "of_which_eV": {"zero-point": -0.16, "spin–orbit": 0.0}}]}, {"parts": [{"species": "Nb(NtBu)(NEt2)2", "name": "(tert-butylimido)bis(diethylamido)niobium", "spins": {"Nb(NtBu)(NEt2)2": "doublet", "Nb(NtBu)(NEt2)2⁺": "singlet", "Nb(NtBu)(NEt2)2⁻": "singlet"}, "in_ωB97M-V_eV": {"adiabatic ionisation energy, to Nb(NtBu)(NEt2)2⁺ (rearranged)": 5.58, "adiabatic electron affinity": 0.49}, "notes": ["Nb(NtBu)(NEt2)2⁺ has 1 new Nb–C contact at a bonding distance (2.62 Å).", "In the search's def2-SVP, the lowest form with the neutral's bonds is a singlet 0.3 eV higher, which may not be a minimum."]}, {"species": "NEt2", "name": "diethylaminyl radical", "spins": {"NEt2": "doublet", "NEt2⁺": "singlet", "NEt2⁻": "singlet"}, "in_ωB97M-V_eV": {"adiabatic ionisation energy, to NEt2⁺ (rearranged)": 5.09, "adiabatic electron affinity": 0.66}, "notes": ["NEt2⁺ has 1 stretched or broken C–H bond (1.97 Å) and 1 new N–H contact at a bonding distance (1.02 Å).", "In the search's def2-SVP, the lowest form with the neutral's bonds is a triplet 3.6 eV higher, which may not be a minimum."]}], "thresholds": [{"bond dissociation energy at 0 K": "Nb(NtBu)(NEt2)3 → Nb(NtBu)(NEt2)2 + NEt2", "eV": {"ωB97M-V": 3.55, "PBE0-D3(BJ)": 3.47, "r²SCAN-D4": 3.33, "B2GP-PLYP-D3(BJ)": 3.76}, "agreement": "They agree on its sign, and span 0.43 eV (12% of ωB97M-V's).", "of_which_eV": {"zero-point": -0.14, "spin–orbit": 0.0}}, {"dissociative ionisation": "e⁻ + Nb(NtBu)(NEt2)3 → Nb(NtBu)(NEt2)2⁺ (rearranged) + NEt2 + 2 e⁻", "eV": {"ωB97M-V": 9.14, "PBE0-D3(BJ)": 8.91, "r²SCAN-D4": 8.76, "B2GP-PLYP-D3(BJ)": 9.02}, "agreement": "They agree on its sign, and span 0.38 eV (4% of ωB97M-V's).", "of_which_eV": {"zero-point": -0.09, "spin–orbit": 0.0}, "dissociation_energy_of_Nb(NtBu)(NEt2)3⁺_into_these_in_ωB97M-V_eV": 2.42}, {"dissociative ionisation": "e⁻ + Nb(NtBu)(NEt2)3 → Nb(NtBu)(NEt2)2 + NEt2⁺ (rearranged) + 2 e⁻", "eV": {"ωB97M-V": 8.65, "PBE0-D3(BJ)": 8.64, "r²SCAN-D4": 8.59, "B2GP-PLYP-D3(BJ)": 8.82}, "agreement": "They agree on its sign, and span 0.23 eV (3% of ωB97M-V's).", "of_which_eV": {"zero-point": -0.01, "spin–orbit": 0.0}, "dissociation_energy_of_Nb(NtBu)(NEt2)3⁺_into_these_in_ωB97M-V_eV": 1.93}, {"dissociative attachment": "e⁻ + Nb(NtBu)(NEt2)3 → Nb(NtBu)(NEt2)2⁻ + NEt2", "eV": {"ωB97M-V": 3.07, "PBE0-D3(BJ)": 3.14, "r²SCAN-D4": 2.99, "B2GP-PLYP-D3(BJ)": 3.35}, "agreement": "They agree on its sign, and span 0.36 eV (12% of ωB97M-V's).", "of_which_eV": {"zero-point": -0.23, "spin–orbit": 0.0}, "dissociation_energy_of_Nb(NtBu)(NEt2)3⁻_into_these_in_ωB97M-V_eV": 3.14}, {"dissociative attachment": "e⁻ + Nb(NtBu)(NEt2)3 → Nb(NtBu)(NEt2)2 + NEt2⁻", "eV": {"ωB97M-V": 2.89, "PBE0-D3(BJ)": 2.89, "r²SCAN-D4": 2.73, "B2GP-PLYP-D3(BJ)": 3.09}, "agreement": "They agree on its sign, and span 0.36 eV (12% of ωB97M-V's).", "of_which_eV": {"zero-point": -0.22, "spin–orbit": 0.0}, "dissociation_energy_of_Nb(NtBu)(NEt2)3⁻_into_these_in_ωB97M-V_eV": 2.97}, {"ion pair": "e⁻ + Nb(NtBu)(NEt2)3 → Nb(NtBu)(NEt2)2⁻ + NEt2⁺ (rearranged) + e⁻", "eV": {"ωB97M-V": 8.16, "PBE0-D3(BJ)": 8.31, "r²SCAN-D4": 8.25, "B2GP-PLYP-D3(BJ)": 8.41}, "agreement": "They agree on its sign, and span 0.25 eV (3% of ωB97M-V's).", "of_which_eV": {"zero-point": -0.11, "spin–orbit": 0.0}}]}], "notes": ["In ωB97M-V the lowest dissociative ionisation here is e⁻ + Nb(NtBu)(NEt2)3 → Nb(NtBu)(NEt2)2 + NEt2⁺ (rearranged) + 2 e⁻, at 8.65 eV. It's the lowest in the other methods too.", "In ωB97M-V the lowest dissociative attachment here is e⁻ + Nb(NtBu)(NEt2)3 → Nb(NtBu)(NEt2)2 + NEt2⁻, at 2.89 eV. It's the lowest in the other methods too."]}, "structures": [{"species": "Nb(NtBu)(NEt2)3", "spin": "singlet", "in_ωB97X-D3(BJ)": {"parts": [{"part": "Nb", "count": 1, "Hirshfeld_charge_e": 0.77}, {"part": "NtBu", "count": 1, "distances_Å": {"Nb–N": 1.75}, "Hirshfeld_charge_e": -0.28}, {"part": "NEt2", "count": 2, "distances_Å": {"Nb–N": 2.005}, "Hirshfeld_charge_e": -0.17}, {"part": "NEt2", "count": 1, "distances_Å": {"Nb–N": 1.994}, "Hirshfeld_charge_e": -0.15}], "angles_degrees": {"N–Nb–N": [107, 109, 110, 111, 112]}, "zero_point_energy_eV": 14.88, "atoms_Å": "Nb 0.000 0.000 0.000; C -3.040 -0.461 -2.572; C -1.784 -1.304 -2.304; C -2.183 -2.717 -1.849; C -0.931 -1.379 -3.580; N -1.003 -0.686 -1.259; H -3.663 -0.391 -1.668; H -2.759 0.560 -2.875; H -3.647 -0.908 -3.376; H -2.780 -2.667 -0.926; H -1.283 -3.317 -1.642; H -2.776 -3.230 -2.624; H -0.617 -0.370 -3.886; H -1.499 -1.837 -4.407; H -0.026 -1.980 -3.404; C -3.076 -0.540 1.558; C -1.888 -1.276 2.165; N -0.617 -0.674 1.785; C 0.428 -0.802 2.792; C 0.934 -2.231 2.987; H -3.017 -0.555 0.460; H -3.083 0.514 1.880; H -4.027 -1.007 1.860; H -1.931 -2.345 1.878; H -1.978 -1.249 3.268; H 0.065 -0.396 3.758; H 1.285 -0.164 2.509; H 1.330 -2.619 2.035; H 0.124 -2.898 3.318; H 1.736 -2.270 3.743; C -2.427 2.927 -0.751; C -0.959 2.721 -1.126; N -0.204 1.982 -0.121; C 0.171 2.747 1.064; C 1.280 3.774 0.824; H -2.920 1.953 -0.612; H -2.533 3.499 0.184; H -2.963 3.479 -1.542; H -0.901 2.163 -2.072; H -0.483 3.701 -1.318; H -0.714 3.250 1.500; H 0.503 2.040 1.847; H 0.971 4.539 0.096; H 2.185 3.286 0.432; H 1.540 4.293 1.761; C 3.705 1.076 -0.788; C 2.906 0.267 0.233; N 1.875 -0.583 -0.349; C 2.342 -1.615 -1.266; C 3.342 -2.593 -0.648; H 3.022 1.667 -1.420; H 4.302 0.425 -1.445; H 4.400 1.766 -0.283; H 3.593 -0.325 0.867; H 2.419 0.977 0.927; H 1.458 -2.172 -1.606; H 2.789 -1.163 -2.173; H 4.293 -2.104 -0.384; H 2.928 -3.046 0.267; H 3.575 -3.401 -1.359"}}, {"species": "Nb(NtBu)(NEt2)3⁺", "spin": "doublet", "⟨S²⟩_in_ωB97M-V": 0.76, "starts_relaxed": {"by the learned potential": 40, "by DFT": 3}, "in_ωB97X-D3(BJ)": {"parts": [{"part": "Nb", "count": 1, "Hirshfeld_charge_e": 0.77, "Hirshfeld_spin": -0.06}, {"part": "NtBu", "count": 1, "distances_Å": {"Nb–N": 1.746}, "Hirshfeld_charge_e": -0.16, "Hirshfeld_spin": 0.12}, {"part": "NEt2", "count": 1, "distances_Å": {"Nb–N": 2.155}, "Hirshfeld_charge_e": 0.37, "Hirshfeld_spin": 0.89}, {"part": "NEt2", "count": 1, "distances_Å": {"Nb–N": 1.97}, "Hirshfeld_charge_e": -0.01, "Hirshfeld_spin": 0.05}, {"part": "NEt2", "count": 1, "distances_Å": {"Nb–N": 1.952}, "Hirshfeld_charge_e": 0.03, "Hirshfeld_spin": 0.0}], "angles_degrees": {"N–Nb–N": [97, 106, 107, 109, 113, 121]}, "zero_point_energy_eV": 14.916, "atoms_Å": "Nb 0.000 0.000 0.000; C -1.227 -1.717 -3.431; C -1.874 -1.582 -2.046; C -3.180 -0.782 -2.151; C -2.149 -2.967 -1.443; N -0.951 -0.887 -1.164; H -0.967 -0.726 -3.834; H -0.314 -2.326 -3.380; H -1.927 -2.201 -4.129; H -2.998 0.210 -2.588; H -3.642 -0.652 -1.159; H -3.903 -1.310 -2.792; H -1.216 -3.541 -1.344; H -2.839 -3.536 -2.085; H -2.610 -2.870 -0.447; C -2.516 0.872 2.929; C -2.412 -0.337 1.991; N -1.023 -0.684 1.768; C -0.413 -1.579 2.731; C -0.332 -2.995 2.142; H -2.021 1.747 2.483; H -2.057 0.664 3.907; H -3.577 1.113 3.093; H -2.873 -0.102 1.021; H -2.934 -1.208 2.425; H -0.993 -1.580 3.667; H 0.604 -1.216 2.948; H 0.280 -3.001 1.228; H -1.334 -3.377 1.896; H 0.127 -3.669 2.879; C -1.413 2.680 -2.314; C -1.629 2.406 -0.830; N -0.412 1.920 -0.160; C 0.503 3.003 0.231; C 0.165 3.603 1.593; H -0.634 3.441 -2.477; H -1.102 1.758 -2.829; H -2.341 3.045 -2.781; H -1.978 3.319 -0.316; H -2.427 1.659 -0.706; H 1.536 2.623 0.240; H 0.486 3.786 -0.545; H 0.275 2.852 2.393; H -0.869 3.980 1.620; H 0.835 4.446 1.823; C 3.658 1.011 0.720; C 2.471 0.162 1.166; N 1.842 -0.638 0.111; C 2.703 -1.662 -0.469; C 2.009 -2.474 -1.547; H 3.411 1.595 -0.180; H 4.528 0.381 0.485; H 3.959 1.705 1.519; H 2.771 -0.499 2.001; H 1.696 0.836 1.606; H 3.601 -1.185 -0.894; H 3.054 -2.324 0.345; H 1.116 -2.983 -1.156; H 1.691 -1.825 -2.377; H 2.695 -3.235 -1.947"}}, {"species": "Nb(NtBu)(NEt2)3⁻", "spin": "doublet", "⟨S²⟩_in_ωB97M-V": 0.75, "starts_relaxed": {"by the learned potential": 40, "by DFT": 3}, "in_ωB97X-D3(BJ)": {"parts": [{"part": "Nb", "count": 1, "Hirshfeld_charge_e": 0.7, "Hirshfeld_spin": 0.78}, {"part": "NtBu", "count": 1, "distances_Å": {"Nb–N": 1.808}, "Hirshfeld_charge_e": -0.54, "Hirshfeld_spin": 0.03}, {"part": "NEt2", "count": 2, "distances_Å": {"Nb–N": 2.092}, "Hirshfeld_charge_e": -0.4, "Hirshfeld_spin": 0.09}, {"part": "NEt2", "count": 1, "distances_Å": {"Nb–N": 2.071}, "Hirshfeld_charge_e": -0.37, "Hirshfeld_spin": 0.04}], "angles_degrees": {"N–Nb–N": [96, 106, 107, 111, 119]}, "zero_point_energy_eV": 14.749, "atoms_Å": "Nb 0.000 0.000 0.000; C 0.265 -2.368 -3.057; C -0.970 -1.539 -2.652; C -1.362 -0.621 -3.829; C -2.145 -2.486 -2.343; N -0.683 -0.731 -1.507; H 1.115 -1.697 -3.258; H 0.555 -3.040 -2.234; H 0.077 -2.980 -3.959; H -0.528 0.061 -4.064; H -2.232 -0.006 -3.547; H -1.614 -1.198 -4.738; H -1.887 -3.143 -1.498; H -2.411 -3.115 -3.213; H -3.027 -1.894 -2.050; C -2.786 -0.044 1.971; C -2.049 -1.375 1.852; N -0.629 -1.222 1.577; C 0.092 -2.440 1.904; C -0.218 -3.647 1.007; H -2.680 0.545 1.048; H -2.378 0.558 2.799; H -3.862 -0.208 2.155; H -2.561 -1.981 1.071; H -2.185 -1.936 2.805; H -0.107 -2.730 2.962; H 1.170 -2.242 1.834; H -0.004 -3.392 -0.042; H -1.276 -3.949 1.070; H 0.400 -4.519 1.290; C -2.702 2.440 -1.239; C -1.175 2.579 -1.181; N -0.562 1.993 -0.002; C -0.697 2.819 1.176; C 0.166 2.307 2.326; H -2.967 1.372 -1.269; H -3.186 2.894 -0.359; H -3.114 2.928 -2.141; H -0.755 2.093 -2.075; H -0.906 3.657 -1.250; H -0.397 3.867 0.944; H -1.752 2.884 1.528; H 1.228 2.312 2.038; H -0.104 1.271 2.591; H 0.042 2.931 3.227; C 3.630 -1.606 -0.969; C 2.935 -0.251 -0.776; N 2.045 -0.192 0.368; C 2.709 -0.314 1.650; C 3.789 0.743 1.925; H 2.876 -2.408 -1.025; H 4.312 -1.839 -0.135; H 4.224 -1.621 -1.900; H 3.713 0.544 -0.745; H 2.334 -0.041 -1.676; H 1.937 -0.238 2.433; H 3.177 -1.315 1.795; H 4.668 0.614 1.272; H 3.393 1.757 1.753; H 4.141 0.678 2.969"}}], "notes_on_the_results": {"doubts": ["The double hybrid lies 0.72 eV outside the other functionals' range for e⁻ + Nb(NtBu)(NEt2)3 → Nb(NEt2)3⁻ + NtBu. Either side may be wrong, as where one determinant describes a species badly."]}, "run_times": ["ωB97X-D3(BJ) relaxations of a neutral species, with its vibrations, and its single points in four functionals and with spin–orbit coupling, and its ions at that structure, its Hartree–Fock orbitals and its dipole in small fields, in PySCF (60 atoms): 11,504 s on 60 vCPUs (Intel Xeon).", "search over the ions' shapes, conformers and spins, with the learned potential OrbMol-v2, 5 runs (14 to 60 atoms): 147 to 941 s each on 4 vCPUs (AMD EPYC, Intel Xeon).", "ωB97X-D3(BJ) relaxations of a cation, with its vibrations, and its single points in four functionals and with spin–orbit coupling, in PySCF (60 atoms): 11,623 s on 60 vCPUs (AMD EPYC).", "ωB97X-D3(BJ) relaxations of an anion, with its vibrations, and its single points in four functionals and with spin–orbit coupling, in PySCF (60 atoms): 22,825 s on 60 vCPUs (Intel Xeon).", "search over shapes, conformers and spins, with the learned potential OrbMol-v2, 2 runs (14 to 46 atoms): 24 to 644 s each on 4 vCPUs (AMD EPYC).", "ωB97X-D3(BJ) relaxations of a neutral species, with its vibrations, and its single points in four functionals and with spin–orbit coupling, and its ions at that structure, its Hartree–Fock orbitals and its dipole in small fields, in PySCF, 2 runs (45 to 46 atoms): 5,562 to 9,258 s each on 32 vCPUs (AMD EPYC).", "ωB97X-D3(BJ) relaxations of a cation, with its vibrations, and its single points in four functionals and with spin–orbit coupling, in PySCF, 2 runs (45 to 46 atoms): 4,347 to 4,706 s each on 32 vCPUs (AMD EPYC).", "ωB97X-D3(BJ) relaxations of an anion, with its vibrations, and its single points in four functionals and with spin–orbit coupling, in PySCF, 2 runs (45 to 46 atoms): 7,765 to 10,614 s each on 32 vCPUs (AMD EPYC).", "ωB97X-D3(BJ) relaxations of a neutral species, with its vibrations, and its single points in four functionals and with spin–orbit coupling, and its ions at that structure, its Hartree–Fock orbitals and its dipole in small fields, in PySCF, 2 runs (14 to 15 atoms): 705 to 732 s each on 4 vCPUs (AMD EPYC).", "ωB97X-D3(BJ) relaxations of a cation, with its vibrations, and its single points in four functionals and with spin–orbit coupling, in PySCF, 2 runs (14 to 15 atoms): 371 to 588 s each on 4 vCPUs (AMD EPYC).", "ωB97X-D3(BJ) relaxations of an anion, with its vibrations, and its single points in four functionals and with spin–orbit coupling, in PySCF, 2 runs (14 to 15 atoms): 432 to 656 s each on 4 vCPUs (AMD EPYC)."]}